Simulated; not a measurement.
{"formula": "Sc2RhAl3", "space_group": "R-3m", "property": "Bader charges", "method": {"name": "r²SCAN, with Bader's analysis of the density", "program": "our DFT code", "known_error": "In our tests on over 100 crystals, our DFT code's and VASP's mean charges of an element differed by 0.01 e in the median, and by about 0.3 e at most, in perchlorates, where our DFT code's match a calculation with all the electrons."}, "notes": ["A Bader charge is not an oxidation state: in a salt it's usually smaller, and in an alloy it also counts how the atoms share the space.", "Our own script averages the atoms' charges, and gives any maximum of the density on a bond between two like atoms of a non-metal or metalloid to those atoms.", "Electrons between the atoms, as in an electride, count as an atom's unless the density has a maximum there."], "caution": "The crystal's structure or ground state is in some doubt; see the notes after the results.", "structure": {"cell": {"a": 5.3, "c": 12.653}, "sites": [["Sc", "6c", 0, 0, 0.3738], ["Rh", "3a", 0, 0, 0], ["Al", "9d", 0.5, 0, 0.5]], "relaxed_in": "r²SCAN", "starting_structure": "a calculated one, made by putting other elements into a structure from the Materials Project or the Crystallography Open Database and relaxing it with the learned potential PET-OMat"}, "values": {"mean_charges_e": {"Sc": 1.47, "Rh": -3.24, "Al": 0.1}, "mean_basin_volumes_Å3": {"Sc": 12.0, "Rh": 30.7, "Al": 16.0}}, "ground_state": {"method": "r²SCAN", "program": "our DFT code", "energy_above_hull_meV_per_atom": 29, "magnetic_order": "none"}, "notes_on_the_results": {"notes": ["The remaining notes are on the crystal's structure and ground state.", "The crystal lies 29 meV per atom above another structure of this formula, one from OQMD in space group P6_3/mmc."]}, "run_times": {"this_property": ["Our DFT code, r²SCAN single point with Bader charges (6 atoms, 1,024 k-points): 29 s on 4 vCPUs (Intel Xeon)."]}}